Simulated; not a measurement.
{"series": "Ions by the loss of NMe2 from M(GeH3)(NMe2)3, in the gas", "what_changes": "the central atom, M", "about": "These values are gathered from the members' own records, and the series may have further members that aren't given here. A pair of members is compared in the methods that have both. The methods disagree on it if two put it in opposite orders, each by more than any stated margin, and it's otherwise too close to tell if one is within that margin. Signs are counted likewise. A percentage is null where the mean size is within the margin. Agreement between methods doesn't show that they're right.", "quantities": [{"quantity": "the threshold at 0 K of dissociative attachment, with the electron on what is lost, in eV", "methods_and_checks": ["A threshold is the least energy that an electron has to bring for the parts at rest, with no barrier or resonance calculated, and a negative one means that the step gives out energy. Single points in PySCF, in a triple-zeta basis with diffuse functions (quadruple zeta for CCSD(T)), on ωB97X-D3(BJ) structures, with a shared spin–orbit shift and, unless the value is vertical, zero-point energy. A member may never have been made. Each ion has the lowest form that any start reached. Other isomers weren't searched for, and may lie lower. Thresholds of attachment aren't checked against measurements."], "members": [{"member": "e⁻ + Ti(GeH3)(NMe2)3 → Ti(GeH3)(NMe2)2 + NMe2⁻", "ωB97M-V": 2.98, "PBE0-D3(BJ)": 3.05, "r²SCAN-D4": 3.16, "B2GP-PLYP-D3(BJ)": 3.44}, {"member": "e⁻ + Zr(GeH3)(NMe2)3 → Zr(GeH3)(NMe2)2 + NMe2⁻", "ωB97M-V": 3.57, "PBE0-D3(BJ)": 3.48, "r²SCAN-D4": 3.38, "B2GP-PLYP-D3(BJ)": 3.71}, {"member": "e⁻ + Hf(GeH3)(NMe2)3 → Hf(GeH3)(NMe2)2 + NMe2⁻", "ωB97M-V": 3.96, "PBE0-D3(BJ)": 3.83, "r²SCAN-D4": 3.74, "B2GP-PLYP-D3(BJ)": 4.06}, {"member": "e⁻ + Si(GeH3)(NMe2)3 → Si(GeH3)(NMe2)2 + NMe2⁻", "ωB97M-V": 3.58, "PBE0-D3(BJ)": 3.36, "r²SCAN-D4": 3.19, "B2GP-PLYP-D3(BJ)": 3.52}], "agreement": {"margin": 0.05, "all methods": {"on_each_member's_sign": {"agree": 4, "disagree": 0}, "on_each_pair's_order": {"agree": 4, "disagree": 0, "too_close_to_tell": 2}}, "PBE0-D3(BJ) against ωB97M-V": {"on_each_member's_sign": {"agree": 4, "disagree": 0}, "on_each_pair's_order": {"agree": 5, "disagree": 0, "too_close_to_tell": 1}, "mean_difference": -0.0925, "mean_absolute_difference_as_percent_of_the_mean_size": 3.6, "mean_absolute_difference_in_changes_between_members_as_percent_of_their_mean_size": 30.8}, "r²SCAN-D4 against ωB97M-V": {"on_each_member's_sign": {"agree": 4, "disagree": 0}, "on_each_pair's_order": {"agree": 4, "disagree": 0, "too_close_to_tell": 2}, "mean_difference": -0.155, "mean_absolute_difference_as_percent_of_the_mean_size": 7.0, "mean_absolute_difference_in_changes_between_members_as_percent_of_their_mean_size": 59.0}, "B2GP-PLYP-D3(BJ) against ωB97M-V": {"on_each_member's_sign": {"agree": 4, "disagree": 0}, "on_each_pair's_order": {"agree": 5, "disagree": 0, "too_close_to_tell": 1}, "mean_difference": 0.16, "mean_absolute_difference_as_percent_of_the_mean_size": 5.4, "mean_absolute_difference_in_changes_between_members_as_percent_of_their_mean_size": 54.2}}}, {"quantity": "the threshold at 0 K of dissociative ionisation, in eV", "methods_and_checks": ["A threshold is the least energy that an electron has to bring for the parts at rest, with no barrier or resonance calculated, and a negative one means that the step gives out energy. Single points in PySCF, in a triple-zeta basis with diffuse functions (quadruple zeta for CCSD(T)), on ωB97X-D3(BJ) structures, with a shared spin–orbit shift and, unless the value is vertical, zero-point energy. A member may never have been made. Each ion has the lowest form that any start reached. Other isomers weren't searched for, and may lie lower. The check that follows covers only the members that are marked as within it. On 16 measured thresholds of dissociative ionisation (of halomethanes, three hydrides and three carbonyls), ωB97M-V is off by a mean of 0.25 eV (2.1%), which passes the limit of 3% that was set beforehand, as do its trends."], "members": [{"member": "e⁻ + Ti(GeH3)(NMe2)3 → Ti(GeH3)(NMe2)2⁺ + NMe2 + 2 e⁻", "note": "The triplet of Ti(GeH3)(NMe2)2⁺ lies too close to its singlet to be sure of its spin.", "ωB97M-V": 9.92, "PBE0-D3(BJ)": 9.8, "r²SCAN-D4": 9.76, "B2GP-PLYP-D3(BJ)": 9.95}, {"member": "e⁻ + Si(GeH3)(NMe2)3 → Si(GeH3)(NMe2)2⁺ + NMe2 + 2 e⁻", "ωB97M-V": 9.27, "PBE0-D3(BJ)": 9.15, "r²SCAN-D4": 9.02, "B2GP-PLYP-D3(BJ)": 9.21}], "agreement": {"margin": 0.05, "all methods": {"on_each_member's_sign": {"agree": 2, "disagree": 0}, "on_each_pair's_order": {"agree": 1, "disagree": 0}}, "PBE0-D3(BJ) against ωB97M-V": {"on_each_member's_sign": {"agree": 2, "disagree": 0}, "on_each_pair's_order": {"agree": 1, "disagree": 0}, "mean_difference": -0.12, "mean_absolute_difference_as_percent_of_the_mean_size": 1.3, "mean_absolute_difference_in_changes_between_members_as_percent_of_their_mean_size": 0.0}, "r²SCAN-D4 against ωB97M-V": {"on_each_member's_sign": {"agree": 2, "disagree": 0}, "on_each_pair's_order": {"agree": 1, "disagree": 0}, "mean_difference": -0.205, "mean_absolute_difference_as_percent_of_the_mean_size": 2.1, "mean_absolute_difference_in_changes_between_members_as_percent_of_their_mean_size": 13.8}, "B2GP-PLYP-D3(BJ) against ωB97M-V": {"on_each_member's_sign": {"agree": 2, "disagree": 0}, "on_each_pair's_order": {"agree": 1, "disagree": 0}, "mean_difference": -0.015, "mean_absolute_difference_as_percent_of_the_mean_size": 0.5, "mean_absolute_difference_in_changes_between_members_as_percent_of_their_mean_size": 13.8}}}, {"quantity": "the threshold at 0 K of dissociative attachment, with the electron on what remains, in eV", "methods_and_checks": ["A threshold is the least energy that an electron has to bring for the parts at rest, with no barrier or resonance calculated, and a negative one means that the step gives out energy. Single points in PySCF, in a triple-zeta basis with diffuse functions (quadruple zeta for CCSD(T)), on ωB97X-D3(BJ) structures, with a shared spin–orbit shift and, unless the value is vertical, zero-point energy. A member may never have been made. Each ion has the lowest form that any start reached. Other isomers weren't searched for, and may lie lower. Thresholds of attachment aren't checked against measurements."], "members": [{"member": "e⁻ + Ti(GeH3)(NMe2)3 → Ti(GeH3)(NMe2)2⁻ + NMe2", "ωB97M-V": 2.51, "PBE0-D3(BJ)": 2.56, "r²SCAN-D4": 2.72, "B2GP-PLYP-D3(BJ)": 3.16}, {"member": "e⁻ + Si(GeH3)(NMe2)3 → Si(GeH3)(NMe2)2⁻ + NMe2", "ωB97M-V": 2.6, "PBE0-D3(BJ)": 2.51, "r²SCAN-D4": 2.38, "B2GP-PLYP-D3(BJ)": 2.72}], "agreement": {"margin": 0.05, "all methods": {"on_each_member's_sign": {"agree": 2, "disagree": 0}, "on_each_pair's_order": {"agree": 0, "disagree": 1}}, "PBE0-D3(BJ) against ωB97M-V": {"on_each_member's_sign": {"agree": 2, "disagree": 0}, "on_each_pair's_order": {"agree": 0, "disagree": 0, "too_close_to_tell": 1}, "mean_difference": -0.02, "mean_absolute_difference_as_percent_of_the_mean_size": 2.7, "mean_absolute_difference_in_changes_between_members_as_percent_of_their_mean_size": 155.6}, "r²SCAN-D4 against ωB97M-V": {"on_each_member's_sign": {"agree": 2, "disagree": 0}, "on_each_pair's_order": {"agree": 0, "disagree": 1}, "mean_difference": -0.005, "mean_absolute_difference_as_percent_of_the_mean_size": 8.4, "mean_absolute_difference_in_changes_between_members_as_percent_of_their_mean_size": 477.8}, "B2GP-PLYP-D3(BJ) against ωB97M-V": {"on_each_member's_sign": {"agree": 2, "disagree": 0}, "on_each_pair's_order": {"agree": 0, "disagree": 1}, "mean_difference": 0.385, "mean_absolute_difference_as_percent_of_the_mean_size": 15.1, "mean_absolute_difference_in_changes_between_members_as_percent_of_their_mean_size": 588.9}}}]}